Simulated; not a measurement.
{"formula": "Mg2Cd3TeS4", "space_group": "I-4m2", "property": "Pockels effect", "method": {"name": "r²SCAN perturbation theory for χ⁽²⁾, the Raman tensors and the Born charges, and r²SCAN+rVV10 finite displacements for the vibrations at Γ, in a clamped cell at 0 K and at low optical frequency", "program": "The DFT code, with our own scripts for combining those by Veithen, Gonze and Ghosez's formula", "known_error": "In our tests on three crystals whose gaps in r²SCAN are under 1.5 eV, CdSe's r was 0.9 times the measured one, GaAs's 1.4 times, and CuCl's had the wrong sign."}, "notes": ["r is in Voigt's notation, with x, y and z along a, b and c. Symmetry gives the entries that aren't listed, and all change sign in the inverted crystal.", "Each largest value is over all polarisations of the light and directions of the field. The field's sense, which isn't given, is the one that makes r positive, and its parts' signs follow that.", "A field E changes the refractive index n by −n³rE/2.", "The values leave out spin–orbit coupling.", "The remaining notes are on the crystal's structure and ground state.", "The gap in r²SCAN+rVV10 is typically 20 to 30% too narrow, by our tests."], "structure": {"cell": {"a": 4.211, "c": 28.906}, "sites": [["Mg", "4e", 0, 0, 0.4066], ["Cd", "2a", 0, 0, 0], ["Cd", "4e", 0, 0, 0.1875], ["Te", "2c", 0, 0.5, 0.25], ["S", "4f", 0, 0.5, 0.0495], ["S", "4f", 0, 0.5, 0.6375]], "relaxed_in": "r²SCAN+rVV10", "starting_structure": "a calculated one, made by putting other elements into a structure from the Materials Project or the Crystallography Open Database and relaxing it with the learned potential PET-OMat"}, "values": {"largest_r_pm_per_V": 2.06, "largest_n3r_pm_per_V": 24.4, "largest_n3r_over_the_permittivity_along_the_field_pm_per_V": 2.97, "of_the_largest_r": {"light_polarised": "at θ = 59° from z and φ = 0° from x", "field": "at θ = 47° from z and φ = 0° from x", "electrons_part_pm_per_V": 1.66, "ions_part_pm_per_V": 0.4, "clamped_permittivity_along_the_field": 8.24, "vibrations_that_give_most": [{"frequency_cm-1": 91, "part_pm_per_V": 0.28, "kinetic_energy": "42% on S, 36% on Mg and 22% on Cd"}, {"frequency_cm-1": 186, "part_pm_per_V": 0.21, "kinetic_energy": "41% on S, 41% on Cd and 16% on Mg"}, {"frequency_cm-1": 314, "part_pm_per_V": 0.14, "kinetic_energy": "69% on Mg and 30% on S"}]}, "r_pm_per_V": {"r13": 1.92, "r51": 1.71}, "electrons_parts_pm_per_V": {"r13": 1.41, "r51": 1.47}, "ions_parts_pm_per_V": {"r13": 0.51, "r51": 0.23}, "refractive_indices_for_light_polarised": {"across c": 2.291, "along c": 2.246}}, "ground_state": {"method": "r²SCAN+rVV10", "program": "dft", "energy_above_hull_meV_per_atom": 51, "magnetic_order": "none"}, "notes_on_the_results": {"notes": ["The electrons' response keeps r²SCAN's own gap, which is about 1.4 eV on its k-mesh, though a mesh can miss the band edges. The cell is clamped, as above its acoustic resonances, so the part that a piezoelectric strain adds is left out.", "The product n³r is largest for about the same light and field as r.", "The ratio of n³r to the clamped permittivity along the field is largest for about the same light and field as r."]}, "run_times": {"this_property": ["r²SCAN DFPT Raman tensors and χ⁽²⁾ with their ground state (10 atoms, 49 k-points, 648-point k-mesh for the density and further k-points of its own for the field's response): 7.0 min on 16 vCPUs (AMD EPYC).", "r²SCAN+rVV10 finite-difference Γ-point phonons with their ground state (10 atoms, 128 k-points): 91 s on 16 vCPUs (AMD EPYC).", "r²SCAN DFPT permittivity and Born charges with their ground state (10 atoms, 128 k-points, further k-points of its own for the field's response): 3.4 min on 4 vCPUs (Intel Xeon Platinum 8488C).", "Together these used 2.5 vCPU-hours."]}}